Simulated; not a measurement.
{"formula": "TiAl", "space_group": "P4/mmm", "property": "relaxed structure and ground state", "method": {"name": "PBEsol", "program": "dft", "in_general": "The crystal is relaxed with density functional theory in a plane-wave PAW code, using PBEsol, a GGA functional, with spin. DFT starts from a learned potential's guess (PET-MAD or PET-OMat) where that lies near the starting structure, and from the starting structure too where the guess goes far. A few collinear magnetic orders are tried wherever a moment survives, and the relaxation keeps the starting symmetry unless such an order lowers it. All this is at 0 K, for perfectly ordered crystals, without zero-point energy, spin–orbit coupling, a Hubbard U or long-range dispersion forces."}, "values": {"volume_Å3_per_atom": 15.78, "density_g_per_cm3": 3.94, "formation_energy_eV_per_atom": -0.404, "band_gap_eV": 0.0, "magnetic_order": "none"}, "structure": {"cell": {"a": 2.796, "c": 4.036}, "sites": [["Ti", "1a", 0, 0, 0], ["Al", "1d", 0.5, 0.5, 0.5]], "relaxed_in": "PBEsol", "starting_structure": "a calculated one from the Materials Project", "before_relaxation": {"space_group": "P4/mmm", "cell": {"a": 2.811, "c": 4.066}, "sites": [["Ti", "1a", 0, 0, 0], ["Al", "1d", 0.5, 0.5, 0.5]]}}, "notes_on_the_results": {"notes": ["Relaxed TiAl: space group P4/mmm, 2 atoms in the primitive cell, 15.78 Å³ per atom, 3.94 g/cm³", "Neighbours: Ti has 4 Ti at 2.80 Å and 8 Al at 2.83 Å [cuboctahedron]. Al has 4 Al at 2.80 Å and 8 Ti at 2.83 Å [cuboctahedron].", "Formation energy: −0.404 eV per atom, from ω-Ti (space group P6/mmm; PBEsol puts this form 14 meV per atom lower than hcp Ti) and fcc Al (space group Fm-3m).", "Magnetism: no moments. No lower state came from starting with parallel or opposed spins.", "Band gap (PBEsol): none, so it is a metal. The density of states at the Fermi level, averaged over about 0.1 eV, is 0.90 per eV per atom."]}, "run_times": {"this_calculation": ["PBEsol single point, 10 runs: from 1 s (2 atoms, 1,694 k-points, light settings) to 22 s (4 atoms, 864 k-points, spin-polarised, light settings) on 4 vCPUs, summing to 74 s.", "PBEsol relaxation, 2 runs (2 atoms): 9 s (6,358 k-points, 4 steps) and 14 s (2,700 k-points, 6 steps) on 4 vCPUs (AMD EPYC).", "PBEsol single point with band energies (2 atoms, 1,372 k-points, bands at 558 k-points): 7 s on 4 vCPUs (Intel Xeon).", "Together these used 6.9 vCPU-minutes."]}}